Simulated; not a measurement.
{"formula": "ZnCr2Se4", "space_group": "Fd-3m", "property": "relaxed structure and ground state", "method": {"name": "vdW-DF3-opt2", "program": "VASP 6.6.1", "in_general": "The crystal is relaxed with density functional theory in VASP, a plane-wave PAW code, using vdW-DF3-opt2, a nonlocal van der Waals functional, with spin. DFT starts from a learned potential's guess (PET-MAD or PET-OMat) where that lies near the starting structure, and from the starting structure too where the guess goes far. A few collinear magnetic orders are tried wherever a moment survives, and the relaxation keeps the starting symmetry unless such an order lowers it. All this is at 0 K, for perfectly ordered crystals, without zero-point energy, spin–orbit coupling or a Hubbard U. VASP gives the energies, forces and stresses, and our own optimiser moves the atoms and the cell, with the stress corrected for the finite cutoff.", "caveats": ["This functional's exchange is a GGA's, which makes a magnetic insulator's gap far too narrow, or closes it. In our test rev-vdW-DF2 gave NiCl₂ 1.0 eV, where HSE06 gave 4.2.", "The ground state's runs didn't search the filling of the open d or f shell, so a state of lower energy, perhaps with a gap, may have been missed."]}, "notes": ["This functional's exchange is a GGA's, which makes a magnetic insulator's gap far too narrow, or closes it. In our test rev-vdW-DF2 gave NiCl₂ 1.0 eV, where HSE06 gave 4.2."], "caution": "Some of these results are doubtful; see the notes after them.", "values": {"volume_Å3_per_atom": 20.69, "density_g_per_cm3": 5.56, "formation_energy_eV_per_atom": -0.561, "band_gap_eV": 0.0, "magnetic_order": "ferromagnetic", "net_spin_moment_μB_per_formula_unit": 6.0, "largest_atomic_spin_moment_μB": 2.8}, "structure": {"origin_choice": 2, "cell": {"a": 10.503}, "sites": [["Zn", "8a", 0.125, 0.125, 0.125], ["Cr", "16d", 0.5, 0.5, 0.5], ["Se", "32e", 0.2601, 0.2601, 0.2601]], "relaxed_in": "vdW-DF3-opt2", "starting_structure": "a calculated one from the Materials Project", "before_relaxation": {"space_group": "Fd-3m", "origin_choice": 2, "cell": {"a": 10.542}, "sites": [["Zn", "8a", 0.125, 0.125, 0.125], ["Cr", "16d", 0.5, 0.5, 0.5], ["Se", "32e", 0.2596, 0.2596, 0.2596]]}}, "notes_on_the_results": {"notes": ["Relaxed ZnCr₂Se₄: space group Fd-3m, 14 atoms in the primitive cell, 20.69 Å³ per atom, 5.56 g/cm³", "Neighbours: Zn has 4 Se at 2.46 Å [ZnSe₄ tetrahedron]. Cr has 6 Se at 2.52 Å [CrSe₆ octahedron, angles 85 to 95°]. Se has 1 Zn at 2.46 Å and 3 Cr at 2.52 Å. The shortest Cr–Cr distance is 3.71 Å.", "Formation energy: −0.561 eV per atom, from hcp Zn (space group P6_3/mmc), antiferromagnetic bcc Cr (space group Im-3m) and trigonal Se (space group P3_121).", "Magnetism: undecided, since the lowest states are too close to rank with confidence. One has opposed spins and no net moment, and the results here are for another, which is ferromagnetic, with a net moment of 6.00 μB per formula unit (μ₀M = 0.482 T). The moments within atomic spheres, whose radii are about 0.4 of each atom's shortest bond and so grow with it, are Cr 2.80, Se −0.06 μB.", "This is the lowest state found from seven collinear starts. On the structure relaxed from parallel spins, rougher runs with fewer k-points give the states these energies in meV per Cr, by the share of Cr–Cr pairs that are opposed: parallel, 0; 1/3 at 3.71 Å and 2/3 at 7.43 Å, +3.2; half at 3.71 Å and 2/3 at 7.43 Å, +13.3; 2/3 at 3.71 Å and 2/3 at 7.43 Å, +24. With each relaxed and with the full k-points, the best other state lies 0.8 meV per Cr higher. The gap depends on the order: in vdW-DF3-opt2 and on the same k-points, the other state, with opposed spins and no net moment, has a gap of 0.64 eV. The list leaves out further states, from +28 up.", "Band gap (vdW-DF3-opt2): none, as the valence and conduction bands overlap, by at least 0.04 eV. The density of states at the Fermi level, averaged over about 0.1 eV, is 0.02 per eV per atom. Its spin polarisation is 56%, in favour of the majority spin. It only just counts as a half-metal: the majority spin has a gap of 0.56 eV, with the Fermi level 0.13 eV above the gap's lower edge. But the average reaches an edge of that gap, so the polarisation isn't a half-metal's 100% in the other spin, and the crystal may only be near one."]}, "run_times": {"this_calculation": ["VASP, vdW-DF3-opt2 single point, 7 runs (14 atoms): from 42 s (5×5×5 k-mesh, light settings) to 3.3 min (6×6×6 k-mesh, spin-polarised) on 16 vCPUs, summing to 13 min.", "VASP, vdW-DF3-opt2 single point, 4 runs (28 atoms, spin-polarised): from 3.4 min (54 k-points, light settings) to 6.8 min (108 k-points) on 32 vCPUs, summing to 18 min.", "The learned potential PET-OMat, finite-difference Hessian to precondition DFT's relaxation, 2 runs: 10 s (14 atoms) and 10 s (28 atoms) on 4 vCPUs.", "VASP, vdW-DF3-opt2 relaxation (14 atoms, 4×4×4 k-mesh, spin-polarised, 3 steps): 5.5 min on 16 vCPUs (AMD EPYC).", "VASP, vdW-DF3-opt2 relaxation (28 atoms, 36 k-points, spin-polarised, 4 steps): 12 min on 32 vCPUs (Intel Xeon).", "VASP, vdW-DF3-opt2 single point with band energies (14 atoms, 6×6×6 k-mesh, bands at 118 k-points, spin-polarised): 16 min on 16 vCPUs (AMD EPYC).", "Together these used 25 vCPU-hours."]}}